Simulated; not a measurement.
{"formula": "LaAlO3", "space_group": "Cmcm", "property": "point defect", "of": {"defect": "Mg on Al's site", "site": ["Al", "4c", 0, 0.406, 0.25]}, "method": {"name": "r²SCAN supercell at one k-point, searched from several starting structures in PBEsol, corrected for its size, and set against HSE06's band edges", "program": "VASP 6.6.1, with our DFT code for the band edges and the permittivity, and pydefect 0.10.1 for the correction", "known_error": "Twenty-four acceptors' levels were 0.26 eV from measured ones on average, and mostly too deep, and localised holes were up to 0.8 eV too deep; formation energies were 0.5 eV off for Schottky and Frenkel pairs, nearly all in halides, and a like calculation of neutral oxygen vacancies was 0.8 eV off."}, "notes": ["The remaining notes are on the crystal's structure and ground state.", "The gap in r²SCAN is typically 20 to 30% too narrow, by our tests."], "caution": "Some of these results are doubtful; see the notes after them.", "values": {"host_band_gap_eV": 6.08, "stable_charges": [0, -1], "further_charges_may_be_stable": true, "transition_levels": [{"charges": "0/-1", "above_valence_band_eV": 1.29, "below_conduction_band_eV": 4.79, "kind": "hole localised at the defect"}], "formation_energy_with_fermi_level_at_valence_band_top_eV": {"+1": 2.05, "0": 2.01, "-1": 3.3}, "formation_energy_with_fermi_level_in_mid_gap_eV": 0.26, "growth_for_these_energies": {"favours_the_defect": "most", "chemical_potentials_from_elements_at_0_K_eV": {"Mg": -4.87, "Al": -6.82}, "in_equilibrium_with": ["solid La₈MgAl₇O₂₄ from the Materials Project"]}, "unpaired_electrons": {"0": 1, "-1": 0}, "capture_of_a_carrier": {"charge_before": 0, "captures": "electron", "zero_phonon_line_eV": 4.79, "relaxation_energy_eV": 1.19, "mean_phonon_energy_meV": 50, "huang_rhys_factor": 23.9, "classical_barrier_to_nonradiative_capture_eV": 2.72, "emission_peak_if_radiative_eV": 3.6, "emission_width_at_300_K_eV": 0.66}}, "structure": {"cell": {"a": 12.304, "b": 7.095, "c": 10.177}, "sites": [["La", "4a", 0, 0, 0], ["La", "8e", 0.3292, 0, 0], ["Al", "4c", 0, 0.406, 0.25], ["Al", "8g", 0.1289, 0.7944, 0.25], ["O", "4c", 0, 0.9042, 0.25], ["O", "8f", 0, 0.3118, 0.0911], ["O", "8g", 0.1191, 0.5458, 0.25], ["O", "16h", 0.1773, 0.1565, 0.5936]], "relaxed_in": "r²SCAN", "starting_structure": "a calculated one from the Alexandria database"}, "ground_state": {"method": "r²SCAN", "program": "our DFT code", "energy_above_hull_meV_per_atom": 50, "magnetic_order": "none"}, "notes_on_the_results": {"notes": ["Charges from +3 to −1 were calculated, in a supercell of 90 atoms whose images lie 10.2 Å apart. There, at one mean-value k-point, away from Γ, VASP relaxed 17 defect structures with PBEsol, and then, with r²SCAN, the best at each charge that the defect held. A relaxation stops, often at its first step in the second functional, once it is predicted to gain under 4 meV more in the first or 8 meV in the second, and that gain is counted. One that runs out of steps may have up to 50 meV left. The size correction (after Kumagai and Oba) uses a static permittivity of 10.8 to 15.0 by axis. Of two sites it is on the one that is lowest at a charge of −1, by 0.15 eV in PBEsol. Its other charges were started only there, and on another site its levels may differ.", "Aligned by the mean electrostatic potential, HSE06's valence-band top lies 0.75 eV below r²SCAN's, and its conduction-band bottom 0.31 eV above r²SCAN's, whose gap is 5.02 eV with the supercell's settings. Unless it is said below, a deep level stays put while those edges move, so its depth changes by that edge's shift.", "At the level (0/−1) the hole is localised on a single O (one with 3 La and 1 Mg neighbours). Its energy is taken from the orbital that it empties, in the distorted cell with that orbital filled, since r²SCAN would spread it out, and moves with the valence-band top from r²SCAN to HSE06. It isn't known whether the defect can turn positive, since no starting structure put a second hole into the first one's distortion.", "At a charge of −1, it has 4 O at 1.94 Å, where Al had 4 O at 1.76 Å. At a charge of 0 the defect has the localised hole. 68% of its orbital is on one O, with 12% on another O and 6% on one La nearby. The first O's bond to Mg, of 1.93 Å, lengthens by 0.02 Å, and its 3 bonds to La, of 2.33 to 2.52 Å, lengthen by 0.13 Å.", "At a charge of +1 it or the atoms near it can rearrange, but the best such structure that was found misses being stable by 0.04 eV where it comes nearest: it has 4 O at 1.84 to 2.03 Å, where Al had 4 O at 1.76 Å, and lies 0.6 Å off the site, and one O atom has moved 0.8 Å off its site, and two O have formed a bond of 1.56 Å.", "At a charge of 0 the defect can capture an electron from the conduction-band bottom, which frees 4.79 eV. The atoms then move, by 3.0 amu^½ Å in mass-weighted distance, and give 1.19 eV to phonons, so the emission peaks at 3.60 eV. Of that relaxation, 0.39 eV is the correction for the cell's size, mostly for the ions' polarisation beyond it. The motion and its forces are only those within the cell. By the forces that set off that motion, the phonons' mean energy is 50 meV, and so the Huang–Rhys factor is 24. That makes the band 0.57 eV wide at half its height in the cold, and 0.66 eV at 300 K. The two states' parabolas cross 2.7 eV up, which is the classical barrier to capture without light. Any error in HSE06's gap passes into these energies. Stiff modes rule the phonons' mean energy, so the Huang–Rhys factor is a lower bound. In our tests in GaN, this method's emission peaks were 0.15 to 0.9 eV too low.", "Much of the conduction-band bottom lies on La, whose 4f levels r²SCAN misplaces, so the defect's levels are less sure than usual.", "By this method a hole also traps itself in the perfect crystal, by 0.72 eV, so no more than the rest of its depth binds it to the defect.", "O₂ is taken as no richer than at 1000 K and 1 bar, and all else is at 0 K. With the Fermi level less than 2.78 eV below the conduction-band bottom its energy is below zero, so it would form until it had pushed the Fermi level back.", "Only the nearest neighbours are listed, so longer bonds may be left out. HSE06 often makes so wide a gap too narrow, by a few tenths of an eV or, in the widest, by over 2 eV, so levels may lie further from one edge or both than is given, and one just inside the true gap may be missed. The edges' error also passes into the formation energies of charged states, and of those with a shallow or localised carrier.", "The remaining notes are on the crystal's structure and ground state.", "The crystal lies 50 meV per atom above another structure of this formula, a measured one (COD 1521190) in space group R-3c."]}, "run_times": {"this_property": ["Our DFT code, r²SCAN single point (30 atoms, 24 k-points): 14 s on 4 vCPUs (AMD EPYC).", "Our DFT code, HSE06 single point with band energies (30 atoms, 18 k-points, bands at 1 k-point): 3.4 min on 16 vCPUs (AMD EPYC).", "Our DFT code, r²SCAN single point with band energies (30 atoms, 48 k-points, bands at 4 k-points): 19 s on 4 vCPUs (AMD EPYC).", "Our DFT code, r²SCAN DFPT Γ-point phonons, permittivity and Born charges with their ground state (30 atoms, 24 k-points, further k-points of its own for the field's response): 66 s on 16 vCPUs (AMD EPYC).", "pydefect, finite-size charge corrections, 21 runs: 2 to 5 s each on 4 vCPUs (AMD EPYC), summing to 58 s.", "Its runs, timed or not, include those on the perfect crystal, and any on an element, but not those behind its hull of competing phases."]}}